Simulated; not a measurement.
{"material": "amorphous In₇₅Ga₂₅ oxide", "nominal_atomic_percent": {"Ga": 10.0, "In": 30.0, "O": 60.0}, "how_its_cells_were_made": "The learned potential PET-MAD-S 1.6 cooled 6 melts of about 100 atoms (starting temperature 3300 to 3700 K) at 73 to 240 K/ps, with its pressure corrected to DFT's, to 45% of their starting temperature, and then to 300 K in a few ps. VASP, in r²SCAN+rVV10 without spin, then relaxed each glass's atoms and volume at 0 K. Springs kept the hot anions from pairing. So fast a quench leaves more disorder than a real glass has, and the composition may really crystallise or unmix.", "cell": "Number 5 of 6. One cell's values scatter about the glass's.", "atoms_in_the_cell": {"Ga": 10, "In": 30, "O": 60}, "structure": {"method": "A learned potential's quench, last relaxed in r²SCAN+rVV10 by our DFT code.", "cubic_cell_side_angstrom": 10.841, "positions_angstrom": {"Ga": [[3.23, 10.6, 1.58], [0.97, 0.1, 5.43], [8.04, 1.87, 3.06], [5.09, 1.43, 10.72], [6.22, 4.34, 6.99], [5.78, 3.14, 2.38], [0.41, 9.88, 0.34], [8.73, 4.62, 3.81], [0.62, 5.09, 3.06], [3.68, 10.1, 6.23]], "In": [[5.46, 7.86, 1.46], [4.46, 6.78, 7.76], [0.29, 1.56, 9.37], [7.2, 6.78, 9.77], [3.54, 5.41, 2.67], [1.58, 4.56, 8.59], [8.69, 1.58, 6.08], [10.14, 7.17, 9.28], [8.96, 9.5, 4.34], [9.25, 7.48, 1.57], [3.18, 2.19, 4.14], [6.34, 7.28, 4.71], [0.24, 1.42, 2.55], [8.14, 10.11, 0.01], [2.1, 6.97, 0.22], [5.82, 10.46, 3.79], [3.58, 4.7, 5.72], [9.21, 4.14, 8.42], [9.31, 3.92, 0.73], [9.34, 6.59, 6.16], [2.22, 2.86, 0.66], [1.13, 8.56, 3.37], [6.57, 9.46, 7.17], [9.7, 10.04, 8.02], [7.32, 1.76, 8.95], [0.4, 3.5, 5.82], [4.25, 9.56, 9.4], [4.91, 4.52, 10.16], [3.64, 1.95, 7.72], [1.6, 7.84, 7.05]], "O": [[3.65, 0.29, 10.68], [2.28, 0.48, 6.77], [7.96, 3.46, 10.02], [10.79, 3.73, 9.91], [3.84, 8.06, 10.83], [0.2, 7.88, 0.3], [7.85, 5.75, 4.93], [2.28, 2.54, 9.4], [2.25, 3.44, 6.82], [10.46, 8.07, 7.21], [5.44, 5.83, 6.06], [8.58, 6.16, 8.11], [1.11, 1.86, 4.59], [1.82, 9.45, 1.59], [7.84, 0.47, 4.4], [6.28, 1.37, 2.52], [5.23, 9.06, 5.58], [7.48, 3.79, 2.57], [7.97, 8.36, 5.97], [9.14, 0.75, 9.56], [9.65, 5.36, 2.3], [8.63, 8.74, 9.24], [7.1, 8.77, 3.37], [10.26, 2.33, 7.4], [5.86, 5.97, 0.44], [3.32, 8.7, 7.73], [5.84, 8.19, 8.67], [6.1, 5.32, 8.56], [1.93, 9.21, 5.25], [0.81, 1.0, 0.54], [7.35, 8.22, 0.67], [2.85, 6.48, 6.3], [2.23, 4.38, 4.07], [4.6, 3.74, 3.6], [9.09, 2.83, 4.42], [10.0, 7.83, 3.6], [10.78, 5.05, 7.26], [0.11, 10.48, 3.69], [10.49, 5.1, 4.67], [7.7, 0.3, 7.41], [5.24, 2.48, 9.17], [1.67, 6.61, 2.52], [9.64, 9.75, 1.34], [9.0, 6.08, 10.74], [2.76, 1.45, 2.24], [0.68, 3.53, 1.97], [1.33, 6.67, 9.07], [6.43, 0.27, 10.31], [4.18, 0.52, 4.8], [4.87, 3.18, 6.44], [9.23, 1.9, 1.7], [4.75, 2.97, 0.84], [0.59, 10.17, 9.3], [7.67, 3.2, 7.17], [3.54, 5.19, 8.77], [4.69, 9.73, 2.2], [10.07, 10.68, 6.09], [2.94, 4.97, 0.69], [4.9, 6.82, 3.19], [4.78, 0.02, 7.73]]}}, "density": {"method": "The volume that VASP's r²SCAN+rVV10 gave after the learned potential's quench.", "known_error": "It was 4% from the measured density (root mean square) in 45 oxide glasses and dense films.", "g_per_cm3": 6.65}, "thermal_conductivity": {"method": "Calculated by the harmonic theory of Allen and Feldman, in r²SCAN+rVV10 without spin, by our plane-wave PAW DFT code. That relaxed the cell's atoms again at its volume, to 0.003 eV/Å, and found its force constants by perturbation theory, at 500 eV and Γ. They were interpolated to 4×4×4 wavevectors, with the long-ranged forces of the Born charges. A mode's diffusivity sums its couplings to the others by the heat flux, and we gave that sum's delta function a Gaussian's standard deviation of 1 meV, which is four spacings of the lower half of the modes. The modes have Bose–Einstein statistics, and the structure is frozen at every temperature. Anharmonicity, the long free paths of sound waves, any electrons' heat and a film's interfaces are left out.", "known_error": "It usually reads low, and it failed its check on films. For about 55 bulk oxide glasses at room temperature, it gave a median 0.8 of the measured value, and 0.65 to 1.1 for eight in ten. About a quarter of those were measured as diffusivities, which we multiplied by our own heat capacities. For 19 oxide and nitride films the median was 0.8 too, but that range was 0.5 to 1.6, and it predicted the changes between one laboratory's films no better than assuming none. In–Zn and In–Ga–Zn oxides read 0.45 to 0.75, and no oxide of Hf or Zr could be checked. Other temperatures are nearly unchecked, and the cold values can be much lower still, as Si₃N₄'s was at 100 K.", "cautions": ["Some of these results are doubtful; see the notes after them."], "at_300_k_w_per_m_k": 0.85, "along_x_y_and_z_at_300_k_w_per_m_k": [0.848, 0.866, 0.837], "by_temperature_w_per_m_k": {"100 K": 0.456, "150 K": 0.615, "200 K": 0.726, "250 K": 0.8, "300 K": 0.85, "400 K": 0.91, "500 K": 0.942, "600 K": 0.961}, "notes_on_the_results": {"cautions": ["In this cell, the Bragg reflections are near or over our limit for a glass, so there may be some crystalline order."]}}, "dielectric_response": {"method": "Perturbation theory in r²SCAN+rVV10 by our DFT code, on a shifted 2×2×2 mesh, with the ions' part from the harmonic modes at Γ. One soft mode can dominate that part in a cell.", "known_error": "These weren't themselves checked against measurements. In 356 oxide cells both constants were a median 2% above those of a method in VASP, whose static constant erred by about 25% against measured oxides. That one was 1.6 to 1.8 times too high for five of nine films with much La or Zr, and only 0.4 to 0.6 of the four highest measured constants, those of Nb₂O₅, SrTa₂O₆, LaLuO₃ and a bismuth borate.", "electronic_dielectric_constant": 4.44, "static_dielectric_constant": 16.2, "mean_born_charges_e": {"Ga": 2.98, "In": 3.29, "O": -2.14}}, "notes_on_the_results": {"remarks": ["1 of the 6 melts showed Bragg peaks at first, and ended amorphous only when cooled again, faster."]}, "run_times": ["r²SCAN+rVV10 relaxation, perturbation theory with a field and Allen–Feldman sums in our DFT code (100 atoms): 726 s on 16 vCPUs (AMD EPYC)."]}